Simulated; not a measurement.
{"film": "amorphous In–Ga–Zn oxide (In:Ga:Zn = 1:1:2)", "defect": "an oxygen vacancy", "method": "Plane-wave PAW DFT in VASP 6.6.1, with the potentials In_d, Ga_d_GW, Zn, O and H, at 450 eV, in a periodic amorphous cell of about 72 metal atoms, made self-consistent at the one k-point (¼, ¼, ¼). Each run begins with a rough one in PBEsol, which in a charged cell gives a BRMIX warning, as it starts from neutral atoms. Every run is a single point at a structure that r²SCAN relaxed in our DFT code, in a cell that a learned potential had quenched. A defect's structure is a minimum from a search about one site. It needn't be the lowest there, nor its charge the stable one. The cell has one defect for about 100 O, and a uniform background cancels any charge. Its O are matched to the perfect film's by the least movement, which also names any vacant site, and a distance from the defect is from the nearest of that site and its H. The O K edge is the absorption of X-rays by one O's 1s electron, in the dipole approximation, as the mean of three polarisations. The cell is made self-consistent, without spin, with a whole 1s electron or half of one taken from that O and from the cell, in the meta-GGA r²SCAN or LAK. With that density held, the empty levels are found at four special k-points. A line's energy is its level, plus the cost in total energy of the whole hole in the same functional, plus one constant for each method, which puts crystalline ZnO's highest peak at 537.6 eV, the median of seven published spectra, which span 1.1 eV. Lines are Gaussians, 1 eV wide at half height, and there are no vibrations or excitations of a second electron. Everything is for 528 to 548 eV. The edge is where the cross-section first reaches 0.25 Mb, the mean energy is weighted by it, and a peak is a maximum that stands out by 3% of the highest. An initial-state shift is the depth of r²SCAN's 1s level with no hole, less the mean in the perfect cell. For that, the levels of the half of the atoms that lie furthest from the defect are aligned with the perfect cell's. The O is the hydroxyl's, or at a vacancy the one within 4 Å whose level the vacancy changes most, up or down. It's compared with the O at the same site of the perfect film. A film's spectrum would be the mean over all its O. In, Ga and Zn count as bonded to O within 2.65, 2.35 and 2.5 Å, and to H within 2.45, 2.2 and 2.25, and H to O within 1.3.", "film's_making": "The film is modelled by 8 cubic, periodic and stoichiometric cells of 162 atoms, with no surface and no hydrogen of their own. A learned potential cooled each from a melt, at 30 K/ps from 1,900 to 700 K, at no pressure. Most compositions were cooled more slowly, but those like this one then tend to crystallise. r²SCAN relaxed the cells to zero pressure, though a cube keeps a shear stress of about 1 GPa, and aged them: it put a vacancy (neutral, and +2) or a proton at each O, or a hydride beside each metal atom, relaxed, undid that and relaxed again, and kept any form that was over 0.04 eV lower with no O–O or metal–metal bond. A wider search can still find lower ones. A sputtered or ALD film isn't made so, and its structure may differ.", "known_errors": "At three sites in r²SCAN with a whole hole, a 3×3×3 mesh in place of the four k-points changed the cross-section by 1% on average, and moved the edge and peaks by at most 0.1 eV, though a faint peak can come or go. No larger cell was tried, and no second code has repeated a spectrum.", "lab_check": "Six measured peaks of crystalline β-Ga₂O₃, In₂O₃ and Mg(OH)₂ were compared with our nearest ones. On the scale that we had fixed beforehand, from the highest peaks of ZnO and MgO, r²SCAN's with a whole hole were 1.0 eV off on average, or 30% of the peaks' spacing, which misses our bar of 15%. That matched different peaks of MgO, so after seeing the spectra we set the scale here on ZnO alone. On it the miss is 0.5 eV (15%) with a whole hole in either functional, which is no fresh test. Half a hole does as well on the oxides, but gives no separate first peak in the hydroxide. The heights weren't checked, and we found no measured spectrum of a film like these or of a defect.", "series": "O K edges: oxygen vacancies in amorphous In–Ga–Zn oxide (In:Ga:Zn = 1:1:2)", "cell": {"name": "cell 4, site 107", "atoms_with_no_defect": "In18 Ga18 Zn36 O90", "side_Å": 12.73, "film's_density_g/cm³": 5.67}, "charge": "0", "metals_about_the_vacant_site_in_the_perfect_film": "InZn2", "atoms_within_4_Å_of_the_defect_or_described_below,_by_their_numbers_in_this_cell,_xyz_in_Å": "the vacant site: 0.00 0.00 0.00; In 11: -1.16 -0.02 -1.33; Zn 43: 0.82 -1.63 -0.21; Zn 62: -1.31 -1.15 1.33; O 142: 2.26 0.19 -1.48; Zn 55: 2.25 1.72 -0.28; O 86: 1.89 -1.66 1.50; O 98: -2.21 1.77 -1.00; O 110: -0.13 1.35 -2.76; O 92: -2.69 -1.72 0.04; O 111: -0.08 -3.22 -0.99; O 90: 2.52 1.48 1.74; O 153: -2.59 0.04 2.22; In 12: -0.65 3.07 -1.40; O 116: -0.09 0.82 3.33; Zn 52: 1.34 0.12 -3.19; O 105: -0.61 -2.55 2.45; O 73: 2.54 -2.57 -0.96; O 114: -1.97 -1.11 -2.99; O 126: 1.38 3.43 -0.84; Ga 26: -1.80 1.49 3.04; Ga 31: 3.56 -1.08 -1.45", "O": "atom 111", "is": "the most changed O within 4 Å", "neighbours_(and_how_many_O_each_metal_has)": "Zn at 1.98 Å (3 O), In at 2.08 Å (6 O), In at 2.16 Å (6 O)", "from_the_defect_Å": 3.37, "in_the_perfect_film": "Zn at 2.03 Å (4 O), Zn at 2.11 Å (4 O), In at 2.11 Å (6 O), In at 2.32 Å (6 O)", "moved_from_there_Å": 0.15, "initial-state_shift_in_r²SCAN_eV": -0.63, "of_which_the_change_from_the_perfect_film_eV": -0.47, "absorption_in_the_perfect_film": {"cross-section_in_Mb_at_every_0.5_eV_from_528_eV": {"r²SCAN, whole hole": "0.00 0.00 0.00 0.00 0.01 0.05 0.13 0.25 0.44 0.71 0.98 1.06 0.90 0.68 0.56 0.60 0.75 0.86 0.92 0.83 0.71 0.61 0.51 0.53 0.60 0.57 0.51 0.47 0.41 0.33 0.30 0.29 0.29 0.30 0.32 0.35 0.34 0.30 0.29 0.30 0.31", "r²SCAN, half a hole": "0.00 0.00 0.00 0.01 0.04 0.10 0.19 0.29 0.47 0.71 0.99 1.11 0.91 0.71 0.66 0.74 0.85 0.98 1.07 1.05 0.94 0.76 0.70 0.75 0.75 0.70 0.68 0.61 0.50 0.41 0.37 0.35 0.36 0.38 0.41 0.41 0.36 0.33 0.33 0.34 0.36", "LAK, whole hole": "0.00 0.00 0.00 0.00 0.01 0.05 0.13 0.27 0.46 0.73 0.97 1.04 0.88 0.67 0.56 0.61 0.73 0.84 0.90 0.80 0.66 0.57 0.47 0.50 0.58 0.56 0.49 0.46 0.40 0.33 0.30 0.28 0.28 0.30 0.32 0.34 0.32 0.29 0.28 0.30 0.31"}, "peaks_in_eV_(and_Mb)": {"r²SCAN, whole hole": "533.4 (1.07), 536.9 (0.92), 540.1 (0.61), 545.6 (0.35)", "r²SCAN, half a hole": "533.4 (1.11), 537.1 (1.07), 539.7 (0.76), 545.2 (0.42)", "LAK, whole hole": "533.4 (1.05), 536.9 (0.90), 540.1 (0.58), 545.5 (0.34)"}, "edge_eV": {"r²SCAN, whole hole": 531.49, "r²SCAN, half a hole": 531.32, "LAK, whole hole": 531.45}, "mean_energy_eV": {"r²SCAN, whole hole": 538.11, "r²SCAN, half a hole": 538.27, "LAK, whole hole": 538.07}}, "absorption_with_the_defect": {"cross-section_in_Mb_at_every_0.5_eV_from_528_eV": {"r²SCAN, whole hole": "0.00 0.00 0.00 0.02 0.08 0.17 0.31 0.48 0.66 0.79 0.83 0.74 0.60 0.52 0.54 0.63 0.67 0.73 0.77 0.73 0.59 0.48 0.50 0.57 0.58 0.52 0.48 0.45 0.39 0.38 0.39 0.38 0.40 0.39 0.37 0.35 0.33 0.32 0.32 0.33 0.35", "r²SCAN, half a hole": "0.00 0.00 0.02 0.08 0.15 0.24 0.37 0.51 0.65 0.89 1.00 0.84 0.66 0.59 0.64 0.69 0.76 0.88 0.95 0.86 0.67 0.60 0.65 0.69 0.67 0.64 0.64 0.56 0.48 0.45 0.45 0.48 0.48 0.45 0.42 0.40 0.38 0.35 0.35 0.36 0.41", "LAK, whole hole": "0.00 0.00 0.00 0.02 0.09 0.19 0.33 0.50 0.64 0.76 0.81 0.73 0.60 0.52 0.53 0.60 0.64 0.72 0.76 0.70 0.55 0.44 0.47 0.55 0.56 0.51 0.47 0.43 0.39 0.38 0.37 0.36 0.38 0.38 0.35 0.34 0.32 0.32 0.31 0.33 0.36"}, "peaks_in_eV_(and_Mb)": {"r²SCAN, whole hole": "532.9 (0.84), 537.0 (0.77), 539.7 (0.59)", "r²SCAN, half a hole": "532.9 (1.00), 537.0 (0.95), 539.5 (0.69), 543.8 (0.48)", "LAK, whole hole": "532.9 (0.81), 537.0 (0.76), 539.8 (0.57)"}, "edge_eV": {"r²SCAN, whole hole": 530.8, "r²SCAN, half a hole": 530.56, "LAK, whole hole": 530.74}, "mean_energy_eV": {"r²SCAN, whole hole": 538.2, "r²SCAN, half a hole": 538.2, "LAK, whole hole": 538.16}}, "change_from_the_perfect_film_eV": {"edge": {"r²SCAN, whole hole": -0.69, "r²SCAN, half a hole": -0.76, "LAK, whole hole": -0.7}, "mean energy": {"r²SCAN, whole hole": 0.09, "r²SCAN, half a hole": -0.07, "LAK, whole hole": 0.09}}, "run_times": ["r²SCAN ground state, with core levels and field gradients, in VASP, 2 runs (161 to 162 atoms): 636 to 830 s each on 16 vCPUs (AMD EPYC, Intel Xeon).", "r²SCAN single point with a core hole, and its absorption at that density, in VASP, 2 runs (161 to 162 atoms): 1,660 to 1,975 s each on 16 vCPUs (AMD EPYC).", "r²SCAN single point with half a core hole, and its absorption at that density, in VASP, 2 runs (161 to 162 atoms): 1,590 to 1,784 s each on 16 vCPUs (AMD EPYC).", "LAK single point with a core hole, and its absorption at that density, in VASP, 2 runs (161 to 162 atoms): 2,394 to 2,605 s each on 16 vCPUs (AMD EPYC).", "LAK ground state, with core levels and field gradients, in VASP, 2 runs (161 to 162 atoms): 774 to 879 s each on 16 vCPUs (AMD EPYC, Intel Xeon)."]}